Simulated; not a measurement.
{"step": "Ir(acac)(CO)2* → Ir(CO)2* + acac*", "covered_by": "acac*, 2 in the cell, or 1.2 a nm²", "abbreviations": {"acac": "acetylacetonate, C5H7O2"}, "face": "Ir(111)", "about": "Part of a network of reactions for the thermal atomic layer deposition of Ir on itself. The slab was cut from the crystal at rev-vdW-DF2's lattice (a = 3.859 Å), and is 11.1 Å thick, with its lowest 67% of atoms held. In rev-vdW-DF2's tests of this slab with Cl, CO and an adatom, a finer k-mesh than the energies' moved an energy of adsorption by up to 0.02 eV (1.0%), a wider cell (where the site was the same) by 0.05 eV (2.3%), and more held layers by 0.06 eV (2.9%), where the percentages are of those energies' mean size.", "method": "Plane-wave PAW DFT in our DFT code. rev-vdW-DF2 made the structures and vibrations, from starts that learned potentials proposed, and r²SCAN+rVV10, optB88-vdW and RPBE are single points on those structures. optB88-vdW is close kin to rev-vdW-DF2, so their agreement shows little. RPBE has no dispersion, so it binds large fragments too weakly, to the slab and to each other. A star marks what is adsorbed. Energies are electronic, with no zero-point energy unless they say so. PET-MAD ran with D3 dispersion. The slab is Ir150, with its lowest 100 atoms held, in a cell of 1.61 nm² by 30 Å, with a dipole correction. Its k-mesh is 2×2 shifted for structures and 3×3 shifted for energies, which are extrapolated from a Gaussian smearing of 0.2 eV. Each energy had a search for lower electronic states. rev-vdW-DF2's also tested for a magnet, and the other methods have spin only where it found one. In a bond or a structure the slab's atoms are marked (s) and the layer's (l), and z is from the slab's highest atom under the layer alone. Atoms count as bonded within 1.22 times the sum of their covalent radii plus 0.1 Å, and hollows of different stacking aren't told apart. Wavenumbers are with the slab held still, so by the reduced mass the stretch of a bond to one of its atoms is too low, by up to about half where that atom is much the lighter. The layer is held still too, so the stretch of a heavy atom's bond to one of its light atoms can be several times too low. The layer's copies are spectators, and whatever the equation names is added to them. Every structure has that same count, which stay whole on the slab but are arranged anew, and its energy is taken against the layer alone, as its own search arranged it, which needn't be the lowest way. What is added can squeeze the spectators into the rest of a small cell, which can cost more than on a wide face at this coverage. Only a metal atom that is added, bare or in a complex, may bond to spectators, and not if one of its ligands is their like. Any other bond to one counts as another species, and so as another step. Whether such a layer would form, or last at a process's temperature, isn't tested here. Each reactant and product is at its lowest found, in a cell of its own with the whole layer. But Ir(acac)(CO)2* was sought by landing the free molecule, so a lower form may lie behind a barrier. A path may pass through such a form, and the values still count from the given one.", "the_layer_alone_in_rev-vdW-DF2": {"copies_by_their_bonds": {"C to 1 Ir (×2); O to 1 Ir (×2)": 2}}, "search": "The learned potential PET-MAD began 32 scans, tried tops in 96 further arrangements of the spectators, and refined the lowest. DFT tried 3 of its lowest paths, and a lower one may exist. Moves between sites, of the spectators too, are taken to be faster than the step.", "known_errors": ["Against 15 barriers of small molecules on Ru, Rh, Ir and NiAl, derived from measurements (three are those of functionals that match molecular beams, one of them RPBE), the mean absolute error was 0.41 eV (46% of the mean size) in rev-vdW-DF2, 0.50 (55%) in r²SCAN+rVV10, 0.35 (39%) in optB88-vdW and 0.16 (18%) in RPBE. On average rev-vdW-DF2 put the 7 from the gas 0.56 eV (77%) too low, the 5 splittings on the surface 0.29 eV (31%) too low and the 3 recombinations 0.28 eV (22%) too high. In rev-vdW-DF2, 29 differences between them of over 0.2 eV (0.87 on average) were 58% off, and 86% had the right sign. So rev-vdW-DF2 missed our pass mark (0.2 eV and 25%, with differences under 50% off and 85% right in sign). RPBE met it. Trends between faces are barely tested. No measured case had a halogen, a precursor or a large ligand, or was on Mo or a silicide.", "In all 26 whole reactions that were checked against tabulated enthalpies (of metal halides, carbonyls and RuO₄), all four methods put the way from the gaseous precursor to the film too far uphill, by a mean 1.6 to 1.9 eV a molecule (47% to 57% of the mean size). Their spread doesn't show this error, and how it's shared among the steps is unknown.", "That check is of clean faces. Among spectators only two values were checked, water's binding among O on Ru and CO's barrier to burning among O on Rh (with 0.44 of a layer, against the measured 0.5), and the mean absolute error was 0.18 eV (20% of the mean size) in rev-vdW-DF2, 0.33 (37%) in r²SCAN+rVV10, 0.18 (21%) in optB88-vdW and 0.27 (30%) in RPBE. These are too few for a pass.", "A lower arrangement may exist. A fragment that is no step's reactant has seldom had such a start.", "Of 161 random states and tops on covered faces, a search twice as long from another seed found one lower by over 0.1 eV for 29 (18%), by 1.12 eV at most, and only a higher one for 25. It found one for 1 of the 2 that had none.", "In 14 random cases with no spin in the narrower cells, VASP's r²SCAN+rVV10 gave the saddles' heights over their two ends within 0.008 eV of this program's on average (1.0% of their mean size), and 0.04 eV at worst."], "outcome": "The top is a saddle that was converged on DFT's forces, with a negative curvature along its mode. DFT relaxations from its two sides gave the structures before and after it. Those could stop at 0.05 eV/Å, so either may be a shelf and no true minimum. It's the highest point of a path of several stages, not all of which DFT followed.", "top_above_the_reactants_eV": {"covered": {"rev-vdW-DF2": 1.02, "r²SCAN+rVV10": 0.98, "optB88-vdW": 1.08, "RPBE": 1.49, "range": "0.51 eV, 45% of their mean size (0.10 eV without RPBE)"}, "clean": {"rev-vdW-DF2": 1.16, "r²SCAN+rVV10": 1.17, "optB88-vdW": 1.21, "RPBE": 1.47}}, "top_above_the_free_molecule_eV": {"covered": {"rev-vdW-DF2": -1.73, "r²SCAN+rVV10": -2.34, "optB88-vdW": -1.78, "RPBE": 1.16, "range": "3.50 eV, 200% of their mean size (0.61 eV without RPBE)", "signs": "differ, but only by RPBE's"}, "clean": {"rev-vdW-DF2": -1.83, "r²SCAN+rVV10": -2.4, "optB88-vdW": -1.79, "RPBE": 0.5}}, "rise_of_the_top_from_the_clean_face_eV": {"rev-vdW-DF2": 0.1, "r²SCAN+rVV10": 0.05, "optB88-vdW": 0.01, "RPBE": 0.66, "range": "0.65 eV, 317% of their mean size (0.09 eV without RPBE)", "signs": "too near zero to tell"}, "entrance": "PET-MAD pressed the molecule through the layer onto the slab and lifted it off in several ways, and DFT relaxed only the highest point of the lowest one or two, with the height of its centre held and springs that keep its bonds from stretching far, which can raise it. A point whose layer then moved by over 0.8 Å is passed over, so the easiest way in may be lower. It lay 4.1 Å from the slab, and at -0.38 eV against the free molecule in rev-vdW-DF2. So no clear barrier over the gas was seen, but the potential may hide one further in. The layer moved by up to 0.7 Å in that relaxation, so a point further in may lie higher.", "rates": {"about": "By transition-state theory, at kT/h over the highest in free energy of the top and the two sides, with no tunnelling, diffusion or count of equivalent paths. Where two fragments meet, a constant is per site, and is to be multiplied by both coverages. The adsorbate's atoms vibrate harmonically on a rigid slab, with imaginary modes and those under 50 cm⁻¹ raised to that, which understates the entropy of what is loosely bound. They leave out the layer's own vibrations and the entropy of its arrangements. The products apart have no energy here, so no rise to them is counted.", "°C": [200, 300, 400], "forward": {"rev-vdW-DF2_zero_point_change_to_the_top_eV": -0.04, "rev-vdW-DF2_prefactor_over_the_top_at_300_°C_per_s": "1.0e+12", "log10_rate_constant_per_s": {"rev-vdW-DF2": [1.6, 3.4, 4.7], "r²SCAN+rVV10": [2.0, 3.8, 5.0], "optB88-vdW": [0.9, 2.8, 4.2], "RPBE": [-3.4, -0.7, 1.2], "range": [5.4, 4.5, 3.8], "range_without_RPBE": [1.1, 1.0, 0.8]}}, "from_the_gas": {"about": "Of an ideal gas that is trapped at every collision, and then either leaves or takes this step, on 15 sites a nm². It assumes a free way to where the path begins, which may be a ready hole in the layer, so the real chance may be orders of magnitude lower.", "collisions_per_site_and_s_at_10_Pa": [4300.0, 3900.0, 3600.0], "log10_chance_per_collision_if_the_way_in_is_free": {"rev-vdW-DF2": [0.0, 0.0, 0.0], "r²SCAN+rVV10": [0.0, 0.0, 0.0], "optB88-vdW": [0.0, 0.0, 0.0], "RPBE": [-19.3, -17.1, -15.6], "range": [19.3, 17.1, 15.6], "range_without_RPBE": [0.0, 0.0, 0.0]}}}, "in_rev-vdW-DF2": {"apart": {"Ir(acac)(CO)2*": "Ir to 3 Ir; C to 1 Ir (×2)"}, "along_the_path": {"before": {"eV_against_the_top_on_the_structures_mesh": -0.08, "parting_Ir1–O7_Å": 2.14, "bonded": "Ir to 3 Ir; C to 1 Ir (×2); O to 1 Ir (×2)"}, "top": {"eV_against_the_top_on_the_structures_mesh": 0.0, "parting_Ir1–O7_Å": 2.42, "bonded": "Ir to 3 Ir; C to 1 Ir (×2); O to 1 Ir (×2)"}, "after": {"eV_against_the_top_on_the_structures_mesh": -0.66, "parting_Ir1–O7_Å": 3.44, "bonded": "Ir to 3 Ir; C to 1 Ir (×2); O to 1 Ir (×2)"}}, "at_the_top": {"bonds_to_the_slab_Å": {"Ir1–Ir(s)": [2.64, 2.65, 2.91], "C6–Ir(s)": [2.2], "O7–Ir(s)": [2.07], "C8–Ir(s)": [2.09], "O15–Ir(s)": [2.14]}, "own_bonds_Å": {"C2–C6": 1.52, "C6–O7": 1.39, "C6–C8": 1.55, "C8–C10": 1.49, "C10–C11": 1.5, "C10–O15": 1.25, "Ir1–C16": 1.88, "C16–O17": 1.16, "Ir1–C18": 1.82, "C18–O19": 1.17}, "bader_charge_e": -0.51, "bader_charges_e": {"Ir1": 0.5, "C2": 0.03, "C6": 0.45, "O7": -0.99, "C8": -0.12, "C10": 0.86, "C11": 0.01, "O15": -1.05, "C16": 0.94, "O17": -1.12, "C18": 0.94, "O19": -1.14}, "work_function_eV": {"the_layer_alone": 4.45, "with_it": 4.16}, "wavenumbers_cm-1": "31 42 61 69 86 95 104 120 134 148 153 166 201 231 237 253 285 336 372 382 406 430 458 478 524 538 556 567 613 677 752 843 877 951 976 994 1011 1081 1099 1160 1261 1327 1336 1392 1406 1417 1422 1518 1929 1978 2899 2938 2962 2995 3012 3035 3062", "to_the_nearest_spectators_Å": ["H5–H(l) 2.30", "O15–O(l) 2.74"], "structure_Å": "Ir1 0.00 0.00 2.12; C2 4.36 -0.94 3.13; H3 3.83 -1.09 4.09; H4 4.58 0.13 3.01; H5 5.30 -1.50 3.16; C6 3.49 -1.42 1.99; O7 2.32 -0.67 1.91; C8 3.17 -2.94 1.96; H9 4.00 -3.49 2.44; C10 1.89 -3.30 2.63; C11 1.92 -3.57 4.10; H12 2.81 -4.17 4.36; H13 1.01 -4.08 4.43; H14 2.02 -2.61 4.64; O15 0.77 -3.35 2.07; C16 -0.45 -1.20 3.50; O17 -0.85 -1.83 4.39; C18 -1.08 1.27 2.85; O19 -1.80 2.03 3.37; Ir(s) -1.08 -0.97 -0.10; Ir(s) 1.70 -0.92 -0.05; Ir(s) 0.35 1.45 -0.06; Ir(s) 4.42 -0.99 0.04; Ir(s) 3.10 -3.33 -0.10; Ir(s) 0.37 -3.32 -0.03; H(l) 7.28 -2.64 2.88; O(l) 1.22 -6.04 1.87"}}, "doubts": ["Some of these results are doubtful; see the notes after them."], "notes_on_the_results": {"doubts": ["On a rigid slab the saddle has no imaginary mode, so its lowest one is left out of the rates."]}, "run_times": ["a search for a fragment's layers with the learned potential PET-MAD (276 atoms): 7,503 s on 16 vCPUs (AMD EPYC).", "anneals by molecular dynamics, and relaxations with a learned potential, and not DFT (178 atoms): 108 s on one shared H100.", "relaxations with a learned potential, and not DFT (178 atoms): 2 s on one shared H100.", "rev-vdW-DF2 relaxation of a slab in our DFT code, 4 runs (178 atoms): 432 to 754 s each on 16 vCPUs (AMD EPYC).", "a run of our DFT code that needed more memory, 3 runs (178 to 197 atoms): 257 to 352 s each on 16 vCPUs (AMD EPYC, Intel Xeon).", "rev-vdW-DF2 single point on a slab in our DFT code, with a search for lower electronic states, 3 runs (178 to 197 atoms): 998 to 4,056 s each on 32 vCPUs (AMD EPYC, Intel Xeon).", "a search for a fragment's poses with the learned potential PET-MAD (169 atoms): 3,458 s on 16 vCPUs (AMD EPYC).", "a search for a step's saddles with the learned potential PET-MAD, 2 runs (169 to 197 atoms): 4,315 to 6,340 s each on 16 vCPUs (AMD EPYC).", "a search for a fragment's poses among spectators with the learned potential PET-MAD (197 atoms): 3,902 s on 16 vCPUs (Intel Xeon).", "rev-vdW-DF2 search for a saddle and its ends in our DFT code, with the learned potential PET-MAD choosing the steps (197 atoms): 4,258 s on 16 vCPUs (AMD EPYC).", "r²SCAN+rVV10 single point on a slab in our DFT code, with a search for lower electronic states, 2 runs (178 to 197 atoms): 1,526 to 1,774 s each on 16 vCPUs (Intel Xeon).", "optB88-vdW single point on a slab in our DFT code, with a search for lower electronic states, 2 runs (178 to 197 atoms): 288 to 731 s each on 16 vCPUs (AMD EPYC, Intel Xeon).", "RPBE single point on a slab in our DFT code, with a search for lower electronic states, 2 runs (178 to 197 atoms): 330 to 1,039 s each on 16 vCPUs (AMD EPYC, Intel Xeon).", "rev-vdW-DF2 single point on a slab in our DFT code, with a search for lower electronic states (178 atoms): 392 s on 16 vCPUs (Intel Xeon).", "rev-vdW-DF2 force constants of an adsorbate by finite differences in our DFT code, 4 runs (197 atoms): 1,720 to 3,260 s each on 16 vCPUs (AMD EPYC, Intel Xeon)."]}